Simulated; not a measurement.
{"formula": "LiC12", "space_group": "P6/mmm", "property": "relaxed structure and formation energy", "method": {"name": "r²SCAN+rVV10", "program": "dft", "known_error": "On layered crystals in our tests, it missed measured formation enthalpies by 0.08 eV per atom and volumes by 1.9% on average. Its competing phases and elements may have used one too. Put on one zero, their energies agreed within 0.13 meV per atom in nine of ten, but about one magnetic run in fifty ended in another state."}, "notes": ["A learned potential took the relaxation's first steps, and DFT finished it. No distortion of lower symmetry was looked for, except any that an order of spins or orbitals brings, so the crystal may be unstable against one.", "The hull is built from a list of measured and predicted phases of these elements, in the same method. Most of those were relaxed by a learned potential and then loosely by DFT, which in a few left the potential's cell as it was.", "The states at the Fermi level are averaged over about 0.1 eV.", "The formation energy is relative to bcc Li and graphite.", "The relaxed crystal is itself among the listed phases, one from the Materials Project."], "structure": {"cell": {"a": 4.278, "c": 6.946}, "sites": [["Li", "1a", 0, 0, 0], ["C", "12n", 0.3332, 0, 0.2666]], "relaxed_in": "r²SCAN+rVV10", "before_relaxation": {"source": "a calculated one from the Materials Project", "space_group": "P6/mmm", "cell": {"a": 4.279, "c": 7.027}, "sites": [["Li", "1a", 0, 0, 0], ["C", "12n", 0.3332, 0, 0.2645]]}}, "values": {"formation_energy_eV_per_atom": -0.019, "energy_above_hull_meV_per_atom": 0, "cohesive_energy_eV_per_atom": 7.26, "band_gap_eV": 0.0, "states_at_fermi_level_per_eV_per_atom": 0.13, "unenhanced_sommerfeld_coefficient_mJ_per_K2_per_mol_of_atoms": 0.3, "density_g_per_cm3": 2.28, "volume_Å3_per_atom": 8.47, "magnetic_order": "none", "dimensions_of_bonding": 2, "is_polar": false, "nearest_neighbours_Å": {"C–C": 1.43, "Li–C": 2.34}, "neighbours": {"Li": "12 C at 2.34 Å", "C": "3 C at 1.43 Å and 1 Li at 2.34 Å"}, "lowest_mixture_of_other_formulas": [{"formula": "LiC9", "space_group": "Fmmm", "share_of_atoms": 0.513, "formation_energy_eV_per_atom": -0.022, "structure_is_from": "our own calculations"}, {"formula": "LiC18", "space_group": "P-62m", "share_of_atoms": 0.487, "formation_energy_eV_per_atom": -0.012, "structure_is_from": "OQMD"}], "energy_above_that_mixture_meV_per_atom": -2}, "measured": ["The measured highest Raman-active phonon that isn't an LO mode is 1590 cm⁻¹, an in-plane carbon mode that non-adiabatic effects raise, by Raman spectroscopy (quoted by Saitta et al., arXiv:0802.4426, 2008).", "Measured: Sommerfeld coefficient 0.405 mJ/(K²·mol of atoms) (low-temperature specific heat).", "Measured: band gap 0 eV (a metal, no gap)."], "notes_on_the_results": {"notes": ["The strongest bonds, judged by their lengths, form layers, and the shortest contact between those is C–C at 3.24 Å.", "No other structure of this formula was found to lie lower.", "No moments survive from a start with parallel spins."]}, "run_times": {"relaxation_and_ground_state": ["r²SCAN+rVV10 single point, 3 runs (13 atoms): from 5 s (108 k-points, spin-polarised) to 8 s (320 k-points, spin-polarised, light settings) on 4 vCPUs (AMD EPYC), summing to 18 s.", "r²SCAN+rVV10 relaxation, 2 runs (13 atoms): 10 s (486 k-points, 8 steps) and 11 s (1,008 k-points, 6 steps) on 16 vCPUs (AMD EPYC).", "r²SCAN+rVV10 single point with band energies (13 atoms, 486 k-points, bands at 174 k-points): 8 s on 16 vCPUs (AMD EPYC).", "Together these used 8.9 vCPU-minutes."]}}